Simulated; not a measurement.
{"subject": "Segregation of Pd to the coincidence interface of Cu(111) with β-Si3N4(0001)", "series": ["Guests at the coincidence interface of Cu(111) with β-Si3N4(0001), in which the guest changes", "Pd at the interfaces of Cu (fcc), in which the other material or the faces that meet changes"], "method": "Plane-wave PAW r²SCAN, at a cutoff of 510 eV, with no spin–orbit coupling, zero-point energy or entropy. The periodic cell has 116 sites and one guest for every 0.50 nm² of the interface, 7.6 Å from its images. Its size is fixed, and its second interface, whose atoms are held, is 14.0 Å away across the Cu. The learned potential PET-MAD proposed forms at the interface from 20 starts. r²SCAN relaxed 6 of those forms, mostly the likeliest to be lowest. The perfect crystal, in a cell of 108 sites, was searched likewise. The starts had the guest both on sites and in holes, and an atom that it replaces goes to the perfect crystal. A guest beside a vacancy wasn't tried, and a large one may lie lower there. Nor was it tried on the sites of the Si3N4 or inside that, where it may lie lower. Relaxations ran to 0.015 eV/Å, looser than the program's default, on 6 k-points with a Gaussian smearing of 0.25 eV. Each energy is a single point on 42 k-points, at a smearing of 0.15 eV, with a search for lower electronic states, extrapolated to no smearing. In those the program solves a few k-points and interpolates to the rest, which isn't its default, and the search's trials take a coarser mesh. The other cells' meshes are about as dense. The other methods are such single points on r²SCAN's lowest structures, scaled to their own volume of Cu: PBEsol (480 eV, lengths × 0.9964) and RPBE (480 eV, lengths × 1.0269). Neighbours are an element's atoms up to 1.25 times as far as its nearest. A segregation energy is a form's energy less that of the guest's lowest form in the perfect crystal, so a negative one means that the interface binds it. Whether the guest would dissolve or precipitate isn't tested.", "known_errors": "In our tests on 6 cases at interfaces, twice the area moved the lowest segregation energy by 0.04 eV on average (8% of the mean size, and at most 0.11 eV), and the change in the work of separation by 0.07 eV on average (8% of the mean size, and at most 0.18 eV). Harder searches on other potentials found a form over 0.05 eV lower, in the bulk or at the interface, in none of 20 random cases, and on the faces in 4 of 20. None of those tests had a compound wire or SiO2. ", "lab_check": "Too few measurements could be compared to pass or fail our segregation energies at interfaces. Against the only one, a loosely measured enthalpy at Al's interface with Al₂O₃, r²SCAN bound the guest too weakly, by 57% of the measured size.", "clean_interface": {"method": "r²SCAN", "surface_cells_of_wire_and_partner": [9, 1], "angle_between_their_shortest_lattice_vectors_deg": 0.0, "wire_strain_percent": 0, "partner_principal_strains_percent": [-0.3, -0.3], "wire_thickness_A": 14.0, "partner_thickness_A": 11.8, "wire_atoms_in_a_full_layer": 9, "wire_atoms_added_at_the_interface": -3, "wires_outer_layers": [{"atoms": 6, "spacing_from_the_partners_first_layer_A": 1.36}], "pairs_across_the_interface": {"Cu-N": {"shortest_A": 2.0, "within_2.44_A": {"pairs_per_nm2": 12.0, "mean_A": 2.01}}, "Cu-Si": {"shortest_A": 2.43, "within_2.92_A": {"pairs_per_nm2": 12.0, "mean_A": 2.51}}}, "work_of_separation_J_m2": 2.74, "parted_face": "The faces keep the interface's own arrangement or number of atoms, so they aren't both perfect.", "work_of_adhesion_against_a_perfect_face_J_m2": 2.17, "work_of_parting_one_layer_within_the_wire_J_m2": 2.68, "found_by": "learned potentials' searches over translations and the number of the wire's atoms, with the lowest forms relaxed in r²SCAN. The orientation and termination were chosen, and the interface was kept sharp."}, "in_the_perfect_crystal": [{"form": "in place of Cu", "r²SCAN": {"site_without_the_guest": {"neighbours": "12 Cu at a mean 2.53 Å", "Voronoi_volume_A3": 11.4}, "guest_to_neighbours_A": {"Cu": [2.57, 2.57, 2.57, 2.57, 2.57, 2.57, 2.57, 2.57, 2.57, 2.57, 2.57, 2.57]}, "guest_Voronoi_volume_A3": 12.0, "largest_move_of_the_host_A": 0.04, "guest_Bader_charge_e": -0.41}}], "at_the_interface": [{"form": "in place of Cu, 2.7 Å from the plane", "such_places_per_nm2": 6.02, "r²SCAN": {"site_without_the_guest": {"neighbours": "11 Cu at a mean 2.53 Å", "Voronoi_volume_A3": 12.3}, "guest_to_neighbours_A": {"Cu": [2.47, 2.53, 2.53, 2.57, 2.57, 2.6, 2.61, 2.62, 2.62, 2.62, 2.62]}, "guest_Voronoi_volume_A3": 13.0, "largest_move_of_the_host_A": 0.1, "guest_Bader_charge_e": -0.4, "segregation_energy_eV": -0.13}}, {"form": "in place of Cu, 0.7 Å from the plane", "such_places_per_nm2": 6.02, "r²SCAN": {"site_without_the_guest": {"neighbours": "1 N at a mean 2.00 Å, 7 Cu at a mean 2.52 Å and 2 Si at a mean 2.69 Å", "Voronoi_volume_A3": 12.2}, "guest_to_neighbours_A": {"N": [2.17], "Si": [2.36], "Cu": [2.46, 2.53, 2.54, 2.55, 2.58, 2.65, 2.66]}, "guest_Voronoi_volume_A3": 12.9, "largest_move_of_the_host_A": 0.15, "guest_Bader_charge_e": -0.42, "segregation_energy_eV": -0.08}}, {"form": "in place of Cu, 0.7 Å from the plane", "such_places_per_nm2": 6.02, "r²SCAN": {"site_without_the_guest": {"neighbours": "1 N at a mean 2.01 Å, 7 Cu at a mean 2.57 Å and 3 Si at a mean 2.94 Å", "Voronoi_volume_A3": 12.8}, "guest_to_neighbours_A": {"N": [2.18], "Si": [2.45], "Cu": [2.5, 2.5, 2.55, 2.64, 2.68, 2.69, 2.81]}, "guest_Voronoi_volume_A3": 13.5, "largest_move_of_the_host_A": 0.22, "guest_Bader_charge_e": -0.24, "segregation_energy_eV": -0.03}}, {"form": "in place of Cu, 2.7 Å from the plane (the tightest site)", "such_places_per_nm2": 6.02, "r²SCAN": {"site_without_the_guest": {"neighbours": "12 Cu at a mean 2.53 Å", "Voronoi_volume_A3": 11.4}, "guest_to_neighbours_A": {"Cu": [2.54, 2.54, 2.55, 2.55, 2.57, 2.57, 2.58, 2.58, 2.58, 2.58, 2.58, 2.59]}, "guest_Voronoi_volume_A3": 12.0, "largest_move_of_the_host_A": 0.06, "guest_Bader_charge_e": -0.45, "segregation_energy_eV": -0.03}}, {"form": "in place of Cu, 2.8 Å from the plane (the roomiest site)", "such_places_per_nm2": 6.02, "r²SCAN": {"site_without_the_guest": {"neighbours": "10 Cu at a mean 2.51 Å", "Voronoi_volume_A3": 13.0}, "guest_to_neighbours_A": {"Cu": [2.53, 2.54, 2.54, 2.54, 2.56, 2.57, 2.59, 2.6, 2.61, 2.61]}, "guest_Voronoi_volume_A3": 13.9, "largest_move_of_the_host_A": 0.11, "guest_Bader_charge_e": -0.37, "segregation_energy_eV": -0.01}}, {"form": "interstitial, 1.2 Å from the plane", "such_places_per_nm2": 6.02, "r²SCAN": {"nearest_site_of_the_clean_cell_A": 1.81, "guest_to_neighbours_A": {"N": [2.19], "Si": [2.26], "Cu": [2.32, 2.42, 2.55, 2.61, 2.72, 2.72, 2.81]}, "guest_Voronoi_volume_A3": 13.1, "largest_move_of_the_host_A": 0.51, "guest_Bader_charge_e": -0.43, "segregation_energy_eV": 0.92}}], "lowest_form": {"segregation_energy_eV": {"r²SCAN": -0.13, "PBEsol": -0.11, "RPBE": -0.14}, "agreement": "The methods agree on the sign. In r²SCAN, PBEsol and RPBE the interface binds the guest. They span 0.03 eV, or 21% of the largest."}, "cohesion": {"method": "The cell is parted between its two materials by 13 Å of vacuum, with a dipole correction, and relaxed. The change in the work of separation is the guest's energy on the faces less that in its lowest form at the interface (Rice and Wang's measure), so a positive one strengthens it and a negative one embrittles it. This is ideal brittle parting, with no plasticity, and it matters only as far as the guest gathers there. r²SCAN relaxed 5 of the potential's forms on the faces. Some places that would also draw an added Cu atom out of the perfect crystal aren't counted for an added guest. The two materials stay joined at the cell's second interface.", "lab_check": "This sort missed its lab check, of the sign of a guest's effect on adhesion. With the guest in the lowest form that counted on either face, r²SCAN (in some cases r²SCAN+rVV10) had the right sign in 12 of 13 cases where it lowers a measured adhesion, and in 6 of 11 where it raises one (3 of 11 before we found values on oxides' faces unsound, and stopped counting them). With the guest kept on the wire's face those were 9 of 13 and 9 of 11. Most of the measurements are loose, and a bare face can be far more reactive than a real one.", "doubts": ["Some of these results are doubtful; see the notes after them."], "with_the_guest_on_the_face_of_the_wire": {"form": "in place of Cu, in the outermost plane of the face of Cu", "r²SCAN": {"site_without_the_guest": {"neighbours": "7 Cu at a mean 2.49 Å"}, "guest_to_neighbours_A": {"Cu": [2.54, 2.54, 2.56, 2.56, 2.57, 2.57, 2.58]}, "largest_move_of_the_host_A": 0.04, "guest_Bader_charge_e": -0.38, "change_in_work_function_eV": 0.05, "segregation_energy_eV": -0.14}, "change_in_work_of_separation_eV_per_guest": {"r²SCAN": -0.01, "PBEsol": 0.04, "RPBE": 0.06}, "at_this_coverage": {"r²SCAN": {"J_m2": 0.0, "percent_of_the_clean_work": -0.1}}, "agreement": "In RPBE it raises the work of separation of the interface. In r²SCAN and PBEsol the value is within 0.05 eV of zero. They span 0.07 eV, or 117% of the largest."}, "with_the_guest_on_the_face_of_the_other_material": {"form": "added, 0.2 Å beyond the outermost plane of the face of Si3N4", "r²SCAN": {"guest_to_neighbours_A": {"N": [2.19, 2.33, 2.45], "Si": [2.5, 2.5, 3.06]}, "largest_move_of_the_host_A": 0.28, "guest_Bader_charge_e": 0.16, "change_in_work_function_eV": -0.19, "segregation_energy_eV": 0.42}, "change_in_work_of_separation_eV_per_guest": {"r²SCAN": 0.55, "PBEsol": 0.41, "RPBE": 0.76}, "at_this_coverage": {"r²SCAN": {"J_m2": 0.18, "percent_of_the_clean_work": 6.5}}, "agreement": "The methods agree on the sign. In r²SCAN, PBEsol and RPBE it raises the work of this parting, which isn't the easiest. They span 0.35 eV, or 46% of the largest."}, "notes_on_the_results": {"doubts": ["The clean Cu parts more easily within itself, so this isn't where the joint would break, and its own atoms may also gain by staying on the other face.", "So its faces are metastable, and the value of a guest that disturbs them is unsure by up to about 0.7 eV.", "The bare Si3N4 is rough and soft. "]}}, "structure": {"about": "The lowest form at the interface, relaxed in r²SCAN, in Å, from the guest outwards. The interface is normal to z.", "cell": [[7.585, 0.0, 0.0], [-3.792, 6.569, 0.0], [0.0, 0.0, 25.863]], "atoms": "Pd 0.00 0.00 0.00; Cu 0.03 1.43 2.01; Cu -2.53 0.03 -0.13; Cu -1.26 -2.19 -0.12; Cu -1.24 2.25 -0.07; Cu 1.36 -2.19 -0.08; Cu 1.55 -0.68 1.97; Cu 0.06 -1.44 -2.17; Cu 1.32 2.26 -0.05; Cu 2.62 0.05 -0.06; Cu -1.22 0.78 -2.18; Cu 1.31 0.76 -2.14; Cu 0.00 -2.80 1.95; Cu -2.44 1.42 1.95; Si -1.07 -0.30 3.32; Cu -2.47 -1.42 -2.15; Cu 2.55 1.65 1.95; Cu 0.05 2.95 -2.14; N 0.28 -1.39 3.36; Cu 2.58 -1.41 -2.16; N -2.43 -1.40 3.20; Cu -3.73 2.26 -0.08; Cu 2.70 -2.82 1.97; Cu -3.75 0.78 -2.16; Cu 3.84 -2.14 -0.13; N 0.02 2.84 3.38; Cu -2.47 2.95 -2.18; Cu -1.21 -0.70 -4.22; Cu 0.07 1.50 -4.21; Cu 1.33 -0.69 -4.22; Si 3.52 -0.77 3.32; N -1.03 0.59 4.83; Cu -2.47 1.49 -4.24; Cu 0.05 -2.88 -4.24; N -3.79 0.94 3.36; Cu 2.58 1.50 -4.21; Si 1.14 -1.87 4.78; Si -0.83 2.31 4.79; N 2.73 -1.19 4.83; Cu 2.60 -2.88 -4.23; Cu 3.86 -0.69 -4.22; N -2.43 2.98 4.70; Cu -5.01 2.95 -2.17; Cu 0.07 0.04 -6.27; Si -1.04 -0.37 6.26; Si -3.80 1.93 4.78; N 0.36 -1.40 6.26; Cu -1.18 2.23 -6.28; Cu 1.34 -2.14 -6.28; Cu -2.45 0.02 -6.31; Cu -1.21 -2.14 -6.32; Cu 2.61 0.03 -6.26; Cu 1.34 2.24 -6.26; N -2.43 -1.40 6.23; N -0.02 2.75 6.27; Si 5.44 -3.12 3.33; Cu 5.12 -2.87 -4.22; Si 3.57 -0.72 6.27; N -3.83 1.00 6.26; Cu -3.73 2.22 -6.28; N -5.19 2.96 4.83; Cu 3.88 -2.14 -6.31; N -1.02 0.56 7.72; Si 1.16 -1.88 7.71; Si -0.84 2.29 7.71; N 2.74 -1.17 7.72; Cu 1.35 0.77 -8.28; Cu 0.05 -1.39 -8.33; Cu -1.19 0.76 -8.34; N -2.43 2.97 7.70; Si 5.36 -3.12 6.27; Si -3.82 1.94 7.71; Cu 0.13 2.98 -8.32; Cu 2.63 -1.42 -8.34; Cu -2.44 -1.42 -8.62; Cu -3.71 0.73 -8.33; Cu -2.44 2.96 -8.31; Si -1.05 -0.38 9.18; N 0.36 -1.39 9.17; N -0.02 2.74 9.17; N -2.43 -1.41 9.18; N -5.22 2.96 7.72; Si 3.57 -0.72 9.18; N -3.84 1.00 9.17; Cu -4.98 2.98 -8.35; Cu 1.31 -0.66 -10.30; Cu 0.14 1.54 -10.30; Cu 0.09 -2.75 -10.32; N -1.03 0.56 10.63; Cu -2.53 1.45 -10.32; Cu 2.63 1.45 -10.30; Cu -1.14 -0.59 -10.68; Si 1.17 -1.88 10.62; Si -0.85 2.28 10.62; N 2.74 -1.18 10.63; Cu 2.73 -2.93 -10.32; Si 5.35 -3.12 9.18; N -2.43 2.97 10.64; Cu 3.79 -0.70 -10.68; Si -3.82 1.94 10.62; N 0.34 -1.40 12.06; Si -1.06 -0.37 12.11; N -5.22 2.96 10.63; Cu 5.22 -2.94 -10.68; N -0.01 2.75 12.06; N -1.03 0.57 -12.32; N -2.43 -1.41 12.15; Si 1.16 -1.85 -12.36; Si -0.82 2.26 -12.36; Si 3.56 -0.74 12.11; N 2.73 -1.19 -12.32; N -3.83 0.98 12.06; N -2.43 2.97 -12.36; Si -3.86 1.92 -12.36; Si 5.36 -3.12 12.11; N -5.21 2.95 -12.32"}, "run_times": ["relaxations with the learned potential PET-MAD, which propose the guest's sites, 3 runs (108 to 116 atoms): 128 to 190 s each on 16 vCPUs (AMD EPYC, Intel Xeon).", "r²SCAN relaxation, 20 runs (108 to 117 atoms): 95 to 1,076 s each on 8 vCPUs (AMD EPYC, Intel Xeon).", "r²SCAN single point, with a search for lower electronic states, in the DFT code, 4 runs (108 to 116 atoms): 29 to 62 s each on one H200.", "PBEsol stresses of the perfect crystal, for its lattice, in the DFT code (1 atoms): 4 s on 16 vCPUs (AMD EPYC).", "PBEsol single point, with a search for lower electronic states, in the DFT code, 5 runs (108 to 117 atoms): 267 to 498 s each on 16 vCPUs (AMD EPYC, Intel Xeon).", "PBEsol single point, with a search for lower electronic states, in the DFT code, 2 runs (108 to 116 atoms): 22 to 25 s each on one H200.", "RPBE stresses of the perfect crystal, for its lattice, in the DFT code (1 atoms): 5 s on 16 vCPUs (AMD EPYC).", "RPBE single point, with a search for lower electronic states, in the DFT code, 5 runs (108 to 117 atoms): 449 to 835 s each on 16 vCPUs (AMD EPYC, Intel Xeon).", "RPBE single point, with a search for lower electronic states, in the DFT code (108 atoms): 30 s on one H100.", "r²SCAN single point, with a search for lower electronic states, in the DFT code, 10 runs (116 to 117 atoms): 648 to 1,241 s each on 16 vCPUs (AMD EPYC, Intel Xeon).", "RPBE single point, with a search for lower electronic states, in the DFT code, 2 runs (116 atoms): 24 to 31 s each on one H200.", "PBEsol single point, with a search for lower electronic states, in the DFT code (116 atoms): 34 s on one H100."]}